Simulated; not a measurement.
{"formula": "Ta3N5", "space_group": "Cmcm", "property": "large polarons", "method": {"name": "r²SCAN, by Fröhlich's model and Feynman's solution of it, from the band masses, the Born charges and the vibrations at Γ", "program": "dft", "known_error": "In our tests on six simple semiconductors and halides, the electrons' coupling lay within 20% of the value that follows from measurements in five (listed by Devreese, arXiv:cond-mat/0004497) and was half of it in CuCl (whose measured phonon we took from memory), and holes, edges of d or f bands and compounds of Pb, Bi or Po weren't tested."}, "notes": ["Spin–orbit coupling is left out. Where the edge is made of the p, d or f levels of Ta, it can change a mass severalfold, and the other values change with the mass.", "Masses are in electron masses, at the polar phonons' energy from each band edge, and α is the Fröhlich coupling. The model leaves out short-range forces, which can trap a carrier whatever its α.", "Here k is in the reciprocal vectors of the cell that is given.", "The remaining notes are on the crystal's structure and ground state.", "The gap in r²SCAN is typically 20 to 30% too narrow, by our tests."], "values": {"electron_frohlich_coupling": 0.848, "electron_polaron_binding_meV": 72, "electron_polaron_mass_m_e": 0.58, "hole_frohlich_coupling": 0.816, "hole_polaron_binding_meV": 70, "hole_polaron_mass_m_e": 0.69, "mean_longitudinal_polar_phonon_meV": 85}, "structure": {"cell": {"a": 3.873, "b": 10.261, "c": 10.296}, "sites": [["Ta", "4c", 0, 0.1968, 0.25], ["Ta", "8f", 0, 0.1333, 0.56], ["N", "4c", 0, 0.763, 0.25], ["N", "8f", 0, 0.047, 0.1188], ["N", "8f", 0, 0.3079, 0.0741]], "relaxed_in": "r²SCAN", "starting_structure": "a measured one from the Crystallography Open Database"}, "ground_state": {"method": "r²SCAN", "program": "dft", "energy_above_hull_meV_per_atom": 0, "magnetic_order": "none"}, "notes_on_the_results": {"notes": ["ε∞ is 9.44 and ε₀ is 42.6, and 1/ε∞ − 1/ε₀, as a mean over directions, is 0.0820. The longitudinal polar modes that screen most lie between 61 and 115 meV.", "Electrons, at the zone-boundary point k = (0, 1, 0): the conductivity mass is 0.47, and α uses ⟨√m⟩² = 0.63. Summed over the polar modes, α is 0.85, and with a mean phonon of 84 meV the length √(ħ/2mω) is 8.5 Å. The polaron is bound by 72.2 meV, and its mass is 0.58. With the band's anisotropy, the coupling is taken to add to the polaron's mass as α = 1.13 would in a round band. By direction and band, the masses run from about 0.20 to 2.8 or more, so one mass stands for them only roughly.", "Holes, at a point near k = (0.29, 0, 0): the conductivity mass is 0.60, and α uses ⟨√m⟩² = 0.60. Summed over the polar modes, α is 0.82, and with a mean phonon of 85 meV the length √(ħ/2mω) is 8.6 Å. The polaron is bound by 70.4 meV, and its mass is 0.69. Another valley, 0.07 eV further from the gap, is left out."]}, "run_times": {"this_property": ["r²SCAN DFPT Γ-point phonons, permittivity and Born charges with their ground state (16 atoms, 80 k-points, 448-point k-mesh for the field's response in a reduced basis): 3.9 min on 16 vCPUs (AMD EPYC).", "r²SCAN single point with band energies, 5 runs (16 atoms, 48 k-points): from 7 s (bands at 1 k-point) to 11 s (bands at 11 k-points) on 4 vCPUs (AMD EPYC), summing to 43 s.", "r²SCAN single point with band energies (16 atoms, 48 k-points, bands at 99 k-points): 5 s on 16 vCPUs (AMD EPYC).", "Together these used 67 vCPU-minutes."]}}